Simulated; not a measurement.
{"formula": "Rb2Sr2(CO3)3", "space_group": "I2_13", "property": "band gap under pressure", "method": {"name": "r²SCAN, from cells of slightly less and more volume with the shape and atoms relaxed, at 0 K", "program": "dft", "known_error": "In our tests of r²SCAN on nine mostly stiff crystals without moments, the gap's dE/d ln V was on average 1.0 eV from the measured one and its dE/dP 7 meV per GPa, though a soft crystal's error per GPa can be many times that."}, "notes": ["The remaining notes are on the crystal's structure and ground state.", "The gap in r²SCAN is typically 20 to 30% too narrow, by our tests."], "values": {"gap_slope_with_pressure_meV_per_GPa": 143, "gap_slope_with_log_volume_eV": -6.64, "least_direct_gap_slope_with_log_volume_eV": -6.62, "hydrostatic_bulk_modulus_GPa": 46.4}, "structure": {"cell": {"a": 9.836}, "sites": [["Rb", "8a", 0.3106, 0.3106, 0.3106], ["Sr", "8a", 0.0404, 0.0404, 0.0404], ["C", "12b", 0.3413, 0, 0.25], ["O", "12b", 0.4732, 0, 0.25], ["O", "24c", 0.0193, 0.362, 0.2772]], "relaxed_in": "r²SCAN", "starting_structure": "a calculated one from the Materials Project"}, "ground_state": {"method": "r²SCAN", "program": "dft", "energy_above_hull_meV_per_atom": 1, "band_gap_eV": 5.33, "magnetic_order": "none"}, "notes_on_the_results": {"notes": ["With 2% less and more volume (steps of 0.02 in ln V), and the shape and atoms relaxed, the pressure changes by +0.98 and −0.87 GPa, which is a bulk modulus of 46.4 GPa.", "The r²SCAN gap changes by +133 meV when squeezed and by −132 meV when stretched, so dE/d ln V is −6.64 eV and dE/dP is 142.9 meV per GPa.", "The least direct gap changes by +133 meV when squeezed and by −132 meV when stretched, so its dE/d ln V is −6.62 eV and its dE/dP is 142.6 meV per GPa."]}, "run_times": {"this_property": ["r²SCAN relaxation in a fixed cell, 3 runs (32 atoms, 5×5×5 k-mesh): from 25 s (3 steps) to 50 s (6 steps) on 16 vCPUs (AMD EPYC), summing to 1.9 min.", "r²SCAN single point with band energies, 3 runs (32 atoms, 3×3×3 k-mesh): from 32 s (bands at 8 k-points) to 34 s (bands at 9 k-points) on 4 vCPUs (AMD EPYC), summing to 1.7 min.", "Together these used 37 vCPU-minutes."]}}